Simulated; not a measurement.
{"formula": "AmVS3", "space_group": "Pnma", "property": "band gap", "method": {"name": "HSE06, without phonons or spin–orbit coupling", "program": "our DFT code", "known_error": "We have no test on such magnets, and in our tests on four magnetic dioxides of actinides HSE06 missed the measured gap by 0.3 eV on average."}, "notes": ["With americium this gap may depend on the code: in our one test, of its diiodide, VASP's was 0.4 eV narrower than our DFT code's.", "HSE06 can open a false gap in a magnetic chalcogenide, pnictide or intermetallic compound of V, Cr, Fe, Co or Ni that is really a metal, or make a real gap far too wide: in one of our tests three times the measured one.", "HSE06 with spin–orbit coupling isn't set up here for magnets.", "Spin–orbit coupling, which is left out, splits a partly filled f shell, and may change this gap markedly.", "The remaining notes are on the crystal's structure and ground state.", "Nearly all the compounds of Am from which the hull is built are copies of like elements' compounds, so a missing competing phase is likelier than usual.", "A partly filled 5f shell has several states in r²SCAN, and a calculation can end in one that is up to 0.1 eV per atom above the lowest, with another gap and another ranking of the magnetic orders. In our tests against measurement, r²SCAN bound trivalent americium too weakly, by about 0.8 eV for each Am atom, and tetravalent by 0.4. So it can make americium divalent where it really isn't.", "The ground state's moments on americium are the spins alone, without the orbital moments that spin–orbit coupling brings. In trivalent americium, the usual kind, the orbital moment cancels the spin, so americium may really have no moment.", "r²SCAN puts the filled 5f levels of americium too high and the empty ones too low, which can close a gap, and then makes its magnetic order unreliable.", "Without a U, r²SCAN can turn an insulating sulfide or selenide with moments into a metal, as r²SCAN did GaV₄S₈ in our tests, though most such metals had no gap in HSE06 either.", "r²SCAN can give a metal moments that are too large, or that the real one lacks, and can choose the wrong order."], "caution": "Some of these results are doubtful; see the notes after them.", "structure": {"cell": {"a": 7.731, "b": 3.732, "c": 13.142}, "sites": [["Am", "4c", 0.083, 0.25, 0.1696], ["V", "4c", 0.3552, 0.25, 0.9507], ["S", "4c", 0.2027, 0.25, 0.7905], ["S", "4c", 0.3357, 0.25, 0.5033], ["S", "4c", 0.473, 0.25, 0.1124]], "relaxed_in": "r²SCAN", "starting_structure": "a guess, made by putting other elements into another crystal's structure, with its cell estimated from like compounds, by learned potentials and a fit to DFT's volumes"}, "values": {"band_gap_eV": 0.48, "gap_type": "direct", "valence_top_at": "Γ", "conduction_bottom_at": "Γ", "least_direct_gap_eV": 0.48, "band_gap_with_spin_orbit_eV": null}, "ground_state": {"method": "r²SCAN", "program": "our DFT code", "energy_above_hull_meV_per_atom": 26, "band_gap_eV": 0.0, "band_gap_with_spin_orbit_eV": 0.0, "magnetic_order": "ferromagnetic"}, "notes_on_the_results": {"notes": ["Both edges belong to the majority spin.", "HSE06's state is the lower of two that were found with the d or f orbitals filled differently, by 5 meV per atom."]}, "run_times": {"this_property": ["Our DFT code, HSE06 single point with band energies (20 atoms, 42 k-points, bands at 12 k-points, spin-polarised): 60 min on 16 vCPUs (Intel Xeon).", "Our DFT code, HSE06 single point with band energies, 2 runs (20 atoms, 42 k-points, spin-polarised): 12 min (bands at 10 k-points) and 13 min (bands at 12 k-points) on 32 vCPUs (Intel Xeon).", "Our DFT code, PBEsol+U single point, 8 runs (20 atoms, 8 k-points, spin-polarised): 33 s to 4.7 min each on 4 vCPUs (Intel Xeon), summing to 13 min.", "Our DFT code, PBEsol+U search for the lowest filling of the orbitals (20 atoms, 8 k-points, spin-polarised, light settings): 17 min on 4 vCPUs (Intel Xeon).", "Together these used 31 vCPU-hours."]}}